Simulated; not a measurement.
{"formula": "CrMn3Ir12", "space_group": "P4/mmm", "property": "magnetocrystalline anisotropy and orbital moments", "method": {"name": "r²SCAN with spin–orbit coupling, in the projected form, by second variation, summed by tetrahedra", "program": "dft", "known_error": "On 20 ferromagnetic metals in our tests, given their measured structures and orders, it had the measured easy direction for 16 and the anisotropy constant within a factor of two for 10, but another order can reverse its sign. r²SCAN has no unique form for spins that can tilt. On 60 random magnets with small cells, in the DFT code but with smearing, older PAW data and coarser k-meshes, the spin–orbit part in its multicollinear form, which we trust less, differed from the projected form's by a median of 21%, and had the other sign for 6. In the projected form, second variation came within 10% of self-consistent runs for 56 of the 58 of those that had both."}, "notes": ["With so heavy an element, second variation can be a third off a self-consistent result.", "The anisotropy is for 0 K, and includes the dipolar energy. We haven't tested the orbital moments against measurements.", "The remaining notes are on the crystal's structure and ground state.", "r²SCAN puts the magnetic metals Cr, Fe and Co too low in energy beside many of their compounds, so one that has been made can seem unstable, most of all where that element is among its competing phases.", "r²SCAN can give a metal moments that are too large, or that the real one lacks, and can choose the wrong order."], "structure": {"cell": {"a": 3.81, "c": 15.299}, "sites": [["Cr", "1a", 0, 0, 0], ["Mn", "1b", 0, 0, 0.5], ["Mn", "2g", 0, 0, 0.2489], ["Ir", "1c", 0.5, 0.5, 0], ["Ir", "1d", 0.5, 0.5, 0.5], ["Ir", "2h", 0.5, 0.5, 0.2494], ["Ir", "4i", 0, 0.5, 0.1229], ["Ir", "4i", 0, 0.5, 0.3746]], "relaxed_in": "r²SCAN", "starting_structure": "a calculated one from the Alexandria database"}, "values": {"anisotropy_constant_MJ_per_m3": -4.97, "anisotropy_energy_meV_per_magnetic_atom": -1.7, "easy_plane_at_right_angles_to": "c", "direction_is_clear_of_the_k_point_error": true, "spin_magnetisation_T": 0.2, "orbital_moments_μB": {"spins along c": {"Cr": 0.063, "Mn1": 0.078, "Mn2": 0.076, "Ir1": 0.107, "Ir3": 0.087, "Ir4": 0.083, "Ir5": 0.005}, "spins along [110]": {"Cr": 0.079, "Mn1": 0.076, "Mn2": 0.081, "Ir1": 0.088, "Ir3": 0.07, "Ir4": 0.098, "Ir5": -0.003}}}, "ground_state": {"method": "r²SCAN", "program": "dft", "energy_above_hull_meV_per_atom": 16, "magnetic_order": "ferrimagnetic"}, "notes_on_the_results": {"notes": ["In the calculated order, spins are parallel out to 3.81 Å, and opposed in all of the Mn1–Mn2 pairs at 3.84 Å and in none of the Cr–Mn2 pairs at 5.39 Å. An element's sites are numbered as they come in the structure. The real crystal's pattern can be another.", "Spin–orbit coupling is added to the collinear state by second variation. In r²SCAN the spin moments within atomic spheres are Cr 2.16, Mn1 −3.41, Mn2 3.44, Ir1 −0.36, Ir3 −0.16, Ir4 −0.26 μB. The magnetic atoms are taken to be those of Cr, Mn1 and Mn2.", "The spins lie in the plane at right angles to c. Along c they cost 1.72 meV per magnetic atom more, so K = −4.97 MJ/m³, to within about 0.27 from the k-points and how they are summed.", "In meV per magnetic atom, the energy along [110] less that along c is made of −1.71 from spin–orbit coupling in second variation with smearing, +0.03 from removing the smearing and −0.04 from the dipolar fields between the atoms (without a sample's shape). Half the change in each element's spin–orbit energy is Cr +0.00, Mn +0.02, Ir −1.33. That splits what two elements cause together equally between them, and would add up to the first part if second order were exact.", "Orbital moments are means over a site's atoms, projected on orthogonalised (Löwdin) atomic orbitals, in second variation, and positive where parallel to the atom's spin.", "The anisotropy field 2|K|/M would be 63.6 T, but no field, magnetic hardness or energy product is given as a value where μ₀M is under 0.2 T.", "The dipolar part is summed over the spin density of the run without spin–orbit coupling. It leaves out each atom's field on itself, taking an atom to be all the points that lie nearest to it.", "In its projected form, r²SCAN sees the spin density only along the direction that is being tested, so a tilt of the spins away from that direction has no exchange field.", "The finest k-mesh has 1,600 points. The directions' energies are summed on it by tetrahedra, which have no smearing but converge more slowly with the k-mesh. The density, the spin and orbital moments and the elements' shares have a Gaussian smearing of 0.1 eV. The PAW data and the cutoff, of 627 eV, are the defaults of the DFT code."]}, "run_times": {"this_property": ["r²SCAN single point (16 atoms, 200 k-points, spin-polarised): 44 s on 8 vCPUs (Intel Xeon).", "NumPy and SciPy, dipolar sum over the spin density: 10 s on 8 vCPUs (Intel Xeon).", "r²SCAN single point with force-theorem magnetic anisotropy, continued from the converged state (16 atoms, 200 k-points, 1,600-point k-mesh for the non-self-consistent bands, spin-polarised): 6.7 min on 8 vCPUs (Intel Xeon).", "Together these used 61 vCPU-minutes."]}}